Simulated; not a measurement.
{"formula": "Sr4CaO5", "space_group": "I4/m", "property": "surface energy and band edges", "of": {"face": "(3 1 0)", "termination": "Sr4CaO5, with Sr4CaO5 at 2.54 Å beneath it as cut"}, "method": {"name": "r²SCAN on a slab, with HSE06 for the band edges that are marked so", "program": "dft", "known_error": "In our tests on ten faces, ionisation energies were on average 0.4 eV off in HSE06 and 0.8 in r²SCAN, and up to 1.1 and 1.7 too low (MgO), and seven faces' affinities 0.3 and 0.4 eV off on average, and up to 0.9 and 1.2; the surface energy is untested."}, "notes": ["The band edges are the crystal's own, and leave out the face's states in the gap.", "The cut breaks 12.3 Sr–O (2.53 to 2.64 Å) and 3.1 Ca–O (2.45 Å) bonds per nm², for the two new faces together.", "The slab is bare and stoichiometric. A learned potential (PET-OMat) chose its cut and starting positions, from which r²SCAN relaxed it, with its middle held. A reconstruction may have been missed.", "The remaining notes are on the crystal's structure and ground state.", "The gap in r²SCAN is typically 20 to 30% too narrow, by our tests."], "caution": "Some of these results are doubtful; see the notes after them.", "structure": {"cell": {"a": 8.044, "c": 5.101}, "sites": [["Sr", "8h", 0.2021, 0.3995, 0], ["Ca", "2a", 0, 0, 0], ["O", "2b", 0, 0, 0.5], ["O", "8h", 0.0952, 0.7102, 0]], "relaxed_in": "r²SCAN", "starting_structure": "a calculated one from the Alexandria database", "slab": {"atoms": 70, "thickness_A": 17.8, "surface_cell": {"a": 5.1, "b": 12.97, "gamma": 78.7}}}, "values": {"surface_energy_J_per_m2": 0.64, "ionisation_energy_eV": 4.02, "electron_affinity_eV": 0.16, "ionisation_energy_hse06_eV": 4.64, "electron_affinity_hse06_eV": -0.25, "gap_at_face_eV": 3.02, "filled_surface_states_above_valence_top_eV": 0.24, "empty_surface_states_below_conduction_bottom_eV": 0.61, "tensile_surface_stress_averaged_over_directions_N_per_m": 1.8, "outer_atoms_move_out_from_slab_middle_A": {"O": -0.08, "Sr": 0.0, "Ca": -0.15}}, "ground_state": {"method": "r²SCAN", "program": "dft", "energy_above_hull_meV_per_atom": 20, "magnetic_order": "none"}, "notes_on_the_results": {"notes": ["The lowest of the face's empty states lies only 0.76 eV under the vacuum level, and so may reach well outside the face."]}, "run_times": {"this_property": ["The learned potential PET-OMat, first guess at the structure, which DFT may not use (10 atoms): 13 s on 4 vCPUs (AMD EPYC).", "The learned potential PET-OMat, screening and relaxations of candidate slabs, 3 runs (at most 128 atoms): from 23 s (1 face) to 5.4 min (14 faces) on 16 vCPUs, summing to 7.4 min.", "r²SCAN relaxation in a fixed cell, 8 runs (cell with vacuum): from 14 s (30 atoms, 16 k-points, 5 steps) to 42 s (70 atoms, 8 k-points, 4 steps) on 16 vCPUs (AMD EPYC), summing to 3.9 min.", "r²SCAN single point, 7 runs (cell with vacuum): from 18 s (50 atoms, 9 k-points) to 35 s (70 atoms, 8 k-points) on 16 vCPUs (AMD EPYC), summing to 3.1 min.", "r²SCAN single point, 9 runs: from 10 s (10 atoms, 80 k-points) to 60 s (30 atoms, 16 k-points, cell with vacuum) on 4 vCPUs (AMD EPYC), summing to 3.9 min.", "r²SCAN single point with band energies, 4 runs (cell with vacuum): from 40 s (40 atoms, 16 k-points, bands at 26 k-points) to 78 s (70 atoms, 8 k-points, bands at 18 k-points) on 16 vCPUs (AMD EPYC), summing to 4.1 min.", "r²SCAN single point with band energies (10 atoms, 45 k-points, bands at 1 k-point): 6 s on 4 vCPUs (AMD EPYC).", "HSE06 single point with band energies (10 atoms, 45 k-points, bands at 2 k-points): 12 s on 16 vCPUs (AMD EPYC).", "HSE06 single point, 4 runs (cell with vacuum): from 4.2 min (30 atoms, 9 k-points) to 7.4 min (50 atoms, 3 k-points) on 16 vCPUs (AMD EPYC), summing to 23 min.", "Together these used 12 vCPU-hours.", "These runs were for 4 cuts of its faces together."]}}